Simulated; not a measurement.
{"formula": "Y4GeO8", "space_group": "Pnma", "property": "surface energy and band edges", "of": {"face": "(1 1 0)", "termination": "YO, with O at 0.36 Å beneath it as cut"}, "method": {"name": "r²SCAN on a slab, with HSE06 for the band edges that are marked so", "program": "dft", "known_error": "In our tests on ten faces, ionisation energies were on average 0.4 eV off in HSE06 and 0.8 in r²SCAN, and up to 1.1 and 1.7 too low (MgO), and seven faces' affinities 0.3 and 0.4 eV off on average, and up to 0.9 and 1.2; the surface energy is untested."}, "notes": ["The band edges are the crystal's own, and leave out the face's states in the gap.", "The cut breaks 18.8 Y–O (2.23 to 2.99 Å) bonds per nm², for the two new faces together.", "The slab is bare and stoichiometric. A learned potential (PET-OMat) chose its cut and starting positions, from which r²SCAN relaxed it, with its middle held. A reconstruction may have been missed.", "The remaining notes are on the crystal's structure and ground state.", "The gap in r²SCAN is typically 20 to 30% too narrow, by our tests."], "caution": "Some of these results are doubtful; see the notes after them.", "structure": {"cell": {"a": 18.201, "b": 7.098, "c": 5.438}, "sites": [["Y", "4c", 0.0202, 0.25, 0.0251], ["Y", "4c", 0.2157, 0.25, 0.0289], ["Y", "8d", 0.0975, 0.0067, 0.531], ["Ge", "4c", 0.3205, 0.25, 0.491], ["O", "4c", 0.1215, 0.25, 0.2767], ["O", "4c", 0.1214, 0.25, 0.7764], ["O", "4c", 0.3356, 0.25, 0.8132], ["O", "4c", 0.4016, 0.25, 0.3114], ["O", "8d", 0.0095, 0.5258, 0.2575], ["O", "8d", 0.2261, 0.5557, 0.8645]], "relaxed_in": "r²SCAN", "starting_structure": "a guess, made by putting other elements into another crystal's structure, and relaxing or resizing it with learned potentials", "slab": {"atoms": 156, "thickness_A": 19.8, "surface_cell": {"a": 5.44, "b": 19.54, "gamma": 90.0}}}, "values": {"surface_energy_J_per_m2": 1.49, "ionisation_energy_eV": 4.53, "electron_affinity_eV": 0.52, "ionisation_energy_hse06_eV": 5.17, "electron_affinity_hse06_eV": 0.17, "gap_at_face_eV": 1.94, "filled_surface_states_above_valence_top_eV": 0.38, "empty_surface_states_below_conduction_bottom_eV": 1.68, "tensile_surface_stress_averaged_over_directions_N_per_m": 0.0, "outer_atoms_move_out_from_slab_middle_A": {"O": -0.29, "Y": -0.15}}, "ground_state": {"method": "r²SCAN", "program": "dft", "energy_above_hull_meV_per_atom": 0, "magnetic_order": "none"}, "notes_on_the_results": {"notes": ["The surface stress isn't converged with thickness: a thinner slab gives 0.2 N/m.", "Another cut of this face gives 1.63 J/m²."]}, "run_times": {"this_property": ["The learned potential PET-OMat, first guess at the structure, which DFT may not use (52 atoms): 17 s on 4 vCPUs (AMD EPYC).", "The learned potential PET-OMat, screening and relaxations of candidate slabs, 4 runs: from 3.4 min (at most 128 atoms, 1 face) to 15 min (at most 200 atoms, 6 faces) on 16 vCPUs (AMD EPYC), summing to 30 min.", "r²SCAN relaxation in a fixed cell, 10 runs (cell with vacuum): from 23 s (52 atoms, 9 k-points, 6 steps) to 99 s (156 atoms, 3 k-points, 8 steps) on 16 vCPUs (AMD EPYC), summing to 9.7 min.", "r²SCAN single point, 17 runs: from 13 s (52 atoms, 24 k-points) to 2.9 min (156 atoms, 8 k-points, cell with vacuum) on 16 vCPUs (AMD EPYC), summing to 15 min.", "r²SCAN single point (52 atoms, 6 k-points, cell with vacuum): 21 s on 4 vCPUs (AMD EPYC).", "r²SCAN single point with band energies, 5 runs (cell with vacuum): from 94 s (104 atoms, 12 k-points, bands at 22 k-points) to 4.8 min (156 atoms, 8 k-points, bands at 13 k-points) on 16 vCPUs (AMD EPYC), summing to 18 min.", "r²SCAN single point with band energies, 2 runs (52 atoms, 12 k-points, bands at 1 k-point): 27 to 28 s each on 4 vCPUs (AMD EPYC).", "HSE06 single point with band energies (52 atoms, 12 k-points, bands at 1 k-point): 36 s on 32 vCPUs (AMD EPYC).", "HSE06 single point, 5 runs (cell with vacuum): from 80 s (52 atoms, 6 k-points) to 3.4 min (104 atoms, 3 k-points) on 16 vCPUs (AMD EPYC), summing to 13 min.", "Together these used 23 vCPU-hours.", "These runs were for 5 cuts of its faces together."]}}